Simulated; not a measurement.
{"formula": "Ca2PdGa3", "space_group": "Cm", "property": "relaxed structure and formation energy", "method": {"name": "r²SCAN", "program": "dft", "known_error": "On alloys and other crystals with few anions or none in our tests, it missed measured formation enthalpies by 0.05 eV per atom and volumes by 1.5% on average. Its competing phases and elements may have used one too. Put on one zero, their energies agreed within 0.13 meV per atom in nine of ten, but about one magnetic run in fifty ended in another state."}, "notes": ["A learned potential took the relaxation's first steps, and DFT finished it. No distortion of lower symmetry was looked for, except any that an order of spins or orbitals brings, so the crystal may be unstable against one.", "The hull is built from a list of measured and predicted phases of these elements, in the same method. Most of those were relaxed by a learned potential and then loosely by DFT, which in a few left the potential's cell as it was.", "In our tests the cohesive energies of 22 transition metals missed by 0.4 eV per atom on average, and a compound carries its elements' errors in proportion.", "The states at the Fermi level are averaged over about 0.1 eV.", "A label such as Ca1 counts that element's sites, in the structure's order.", "Our list of phases has no other structure of this formula, so none was compared."], "values": {"formation_energy_eV_per_atom": -0.694, "energy_above_hull_meV_per_atom": 0, "cohesive_energy_eV_per_atom": 3.49, "band_gap_eV": 0.0, "states_at_fermi_level_per_eV_per_atom": 0.32, "unenhanced_sommerfeld_coefficient_mJ_per_K2_per_mol_of_atoms": 0.74, "density_g_per_cm3": 5.3, "volume_Å3_per_atom": 20.67, "magnetic_order": "none", "dimensions_of_bonding": 3, "is_polar": true, "nearest_neighbours_Å": {"Pd–Ga": 2.56, "Ga–Ga": 2.6, "Ca–Ga": 3.04, "Ca–Pd": 3.07}, "neighbours": {"Ca1": "9 Ga at 3.04 to 3.29 Å, 3 Pd (2 at 3.24 and 1 at 3.41 Å) and 4 Ca (1 at 3.68, 1 at 3.72 and 2 at 3.81 Å)", "Ca2": "3 Pd (2 at 3.07 and 1 at 3.10 Å), 9 Ga at 3.09 to 3.45 Å and 4 Ca (1 at 3.68, 1 at 3.72 and 2 at 3.81 Å)", "Pd": "4 Ga (2 at 2.56, 1 at 2.62 and 1 at 2.72 Å) and 6 Ca at 3.07 to 3.41 Å", "Ga1": "3 Ga (2 at 2.60 and 1 at 2.78 Å), 1 Pd at 2.72 Å and 6 Ca (2 at 3.09, 2 at 3.25 and 2 at 3.29 Å)", "Ga2": "3 Ga (2 at 2.60 and 1 at 2.75 Å), 1 Pd at 2.62 Å and 6 Ca at 3.04 to 3.45 Å", "Ga3": "2 Pd at 2.56 Å, 2 Ga at 2.75 and 2.78 Å and 6 Ca at 3.12 to 3.27 Å"}, "lowest_mixture_of_other_formulas": [{"formula": "CaGa2", "space_group": "P6_3/mmc", "share_of_atoms": 0.5, "formation_energy_eV_per_atom": -0.601, "structure_is_from": "the Materials Project"}, {"formula": "CaPdGa", "space_group": "Pnma", "share_of_atoms": 0.5, "formation_energy_eV_per_atom": -0.773, "structure_is_by_analogy": true}], "energy_above_that_mixture_meV_per_atom": -7}, "structure": {"cell": {"a": 10.496, "b": 4.382, "c": 7.226, "beta": 131.72}, "sites": [["Ca", "2a", 0, 0, 0], ["Ca", "2a", 0.1028, 0, 0.6024], ["Pd", "2a", 0.3905, 0, 0.5858], ["Ga", "2a", 0.3851, 0, 0.2047], ["Ga", "2a", 0.7062, 0, 0.0125], ["Ga", "2a", 0.7217, 0, 0.4071]], "relaxed_in": "r²SCAN", "before_relaxation": {"source": "a calculated one from the Alexandria database", "space_group": "Cm", "cell": {"a": 10.596, "b": 4.42, "c": 7.263, "beta": 131.59}, "sites": [["Ca", "2a", 0, 0, 0], ["Ca", "2a", 0.1034, 0, 0.6026], ["Pd", "2a", 0.3904, 0, 0.5868], ["Ga", "2a", 0.3857, 0, 0.2053], ["Ga", "2a", 0.7053, 0, 0.0093], ["Ga", "2a", 0.7221, 0, 0.4073]]}}, "notes_on_the_results": {"notes": ["The formation energy is relative to fcc Ca, fcc Pd (ferromagnetic in r²SCAN, unlike the real metal; the moments lower it by about 10 meV per atom) and α-Ga.", "The relaxed crystal is itself among the listed phases, one from Alexandria.", "No moments survive from a start with parallel spins."]}, "run_times": {"relaxation_and_ground_state": ["The learned potential PET-MAD, first guess at the structure, which DFT may not use (6 atoms): 13 s on 4 vCPUs (AMD EPYC).", "r²SCAN single point, 4 runs (6 atoms): from 18 s (75 k-points, spin-polarised) to 56 s (768 k-points) on 4 vCPUs (AMD EPYC), summing to 2.3 min.", "r²SCAN relaxation (6 atoms, 320 k-points, 6 steps): 18 s on 16 vCPUs (AMD EPYC).", "r²SCAN single point with band energies (6 atoms, 360 k-points, bands at 468 k-points): 24 s on 16 vCPUs (AMD EPYC).", "Together these used 21 vCPU-minutes."]}}